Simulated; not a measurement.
{"formula": "Sr5CaO6", "space_group": "C2/m", "property": "band gap under pressure", "method": {"name": "r²SCAN, from cells of slightly less and more volume with the shape and atoms relaxed, at 0 K", "program": "dft", "known_error": "In our tests of r²SCAN on nine mostly stiff crystals without moments, the gap's dE/d ln V was on average 1.0 eV from the measured one and its dE/dP 7 meV per GPa, though a soft crystal's error per GPa can be many times that."}, "notes": ["The remaining notes are on the crystal's structure and ground state.", "The gap in r²SCAN is typically 20 to 30% too narrow, by our tests."], "caution": "Some of these results are doubtful; see the notes after them.", "structure": {"cell": {"a": 6.251, "b": 10.829, "c": 6.247, "beta": 109.48}, "sites": [["Sr", "2a", 0, 0, 0], ["Sr", "4g", 0, 0.3349, 0], ["Sr", "4h", 0, 0.1669, 0.5], ["Ca", "2d", 0, 0.5, 0.5], ["O", "4i", 0.2581, 0, 0.744], ["O", "8j", 0.2436, 0.3383, 0.7456]], "relaxed_in": "r²SCAN", "starting_structure": "a calculated one from the Alexandria database"}, "values": {"gap_slope_with_pressure_meV_per_GPa": -4.2, "gap_slope_with_log_volume_eV": 0.4, "least_direct_gap_slope_with_log_volume_eV": 1.11, "hydrostatic_bulk_modulus_GPa": 96.4}, "ground_state": {"method": "r²SCAN", "program": "dft", "energy_above_hull_meV_per_atom": 17, "band_gap_eV": 3.83, "magnetic_order": "none"}, "notes_on_the_results": {"notes": ["With 2% less and more volume (steps of 0.02 in ln V), and the shape and atoms relaxed, the pressure changes by +2.01 and −1.84 GPa, which is a bulk modulus of 96.4 GPa. Each 1% of volume changes a by 0.33%, b by 0.34% and c by 0.33%, and the angles too.", "The r²SCAN gap changes by −9 meV when squeezed and by +7 meV when stretched, so dE/d ln V is 0.40 eV and dE/dP is −4.2 meV per GPa.", "The least direct gap changes by −24 meV when squeezed and by +21 meV when stretched, so its dE/d ln V is 1.11 eV and its dE/dP is −11.5 meV per GPa.", "A slope of under 1 eV in the volume is within the method's error, so even its sign is unsure."]}, "run_times": {"this_property": ["r²SCAN relaxation in a fixed cell, 7 runs (12 atoms, 192 k-points): from 11 s to 16 s (both of those: 3 steps) on 16 vCPUs (AMD EPYC), summing to 92 s.", "r²SCAN single point with band energies, 3 runs (12 atoms, 60 k-points, bands at 52 k-points): 21 to 22 s each on 4 vCPUs (AMD EPYC), summing to 65 s.", "Together these used 29 vCPU-minutes."]}}